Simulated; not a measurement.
{"formula": "TiAl3", "space_group": "Pm-3m", "property": "vacancy", "of": {"defect": "Ti vacancy", "charge": 0}, "method": {"name": "r²SCAN supercell, relaxed in a fixed cell", "program": "dft", "known_error": "In 25 pure metals the vacancy's energy was 0.3 eV from the measured one on average and up to 1.1 eV off; no alloy or metallic compound was checked, and of magnetic compounds only two oxides, whose O vacancies were 0.3 and 0.9 eV too high."}, "notes": ["It is in a supercell of 48 atoms that repeats every 9.7 Å.", "In the compound the chemical potential of Ti is at most its element's, and wherever it is lower, the vacancy costs less by as much."], "caution": "The crystal's structure or ground state is in some doubt; see the notes after the results.", "values": {"formation_energy_with_its_atom_put_in_its_element_eV": 1.17, "the_same_with_no_atom_moved_eV": 1.25, "element_as": "ω-Ti (space group P6/mmm, lower in r²SCAN than its usual form)", "change_of_net_moment_muB": 0.0}, "structure": {"cell": {"a": 3.956}, "sites": [["Ti", "1a", 0, 0, 0], ["Al", "3c", 0, 0.5, 0.5]], "relaxed_in": "r²SCAN", "starting_structure": "a calculated one from the Materials Cloud three-dimensional crystals database, as copied in the data set Massive Atomic Diversity"}, "ground_state": {"method": "r²SCAN", "program": "dft", "energy_above_hull_meV_per_atom": 33, "magnetic_order": "none"}, "notes_on_the_results": {"notes": ["Relaxing moves the nearest atoms: 12 Al by 0.04 Å inwards on average.", "A learned potential (PET-OMat) gave DFT its first guess, and found no other low minimum by pushing the atoms around this vacancy.", "The remaining notes are on the crystal's structure and ground state.", "The crystal lies 33 meV per atom above another structure of this formula, in space group I4/mmm."]}, "run_times": {"this_property": ["The learned potential PET-OMat, relaxations of a supercell with a vacancy (47 atoms, 1 defect position): 26 s on 16 vCPUs (AMD EPYC).", "r²SCAN relaxation in a fixed cell, 2 runs (3×3×3 k-mesh): 14 s (48 atoms, 3 steps) and 19 s (47 atoms, 4 steps) on 16 vCPUs (AMD EPYC).", "r²SCAN single point, 4 runs (47 atoms): from 11 s (3×3×3 k-mesh) to 53 s (6×6×6 k-mesh) on 16 vCPUs (AMD EPYC), summing to 1.8 min.", "r²SCAN single point, 2 runs (4 atoms): 4 s (324 k-points) and 10 s (2,592 k-points) on 4 vCPUs (Intel Xeon).", "Together these used 46 vCPU-minutes.", "Its runs, timed or not, include those on the perfect crystal, but not any shared ones behind its element's energy."]}}